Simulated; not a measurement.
{"formula": "CrZrTe4", "space_group": "P2/m", "property": "relaxed structure and formation energy", "method": {"name": "r²SCAN+rVV10", "program": "dft", "known_error": "On layered crystals in our tests, it missed measured formation enthalpies by 0.08 eV per atom and volumes by 1.9% on average. Its competing phases and elements may have used any of our builds. Put on one zero, their energies agreed within 0.13 meV per atom in nine of ten, but about one magnetic run in fifty ended in another state."}, "notes": ["A learned potential took the relaxation's first steps, and DFT finished it. No distortion of lower symmetry was looked for, except any that an order of spins or orbitals brings, so the crystal may be unstable against one.", "The values with spin–orbit coupling rest on a further run, with no atom moved and the spins started along c. All the others leave it out.", "The hull is built from a list of measured and predicted phases of these elements, in the same method. Most of those were relaxed by a learned potential and then loosely by DFT, which in a few left the potential's cell as it was.", "In our tests the cohesive energies of 22 transition metals missed by 0.4 eV per atom on average, and a compound carries its elements' errors in proportion.", "The states at the Fermi level are averaged over about 0.1 eV.", "A label such as Te1 counts that element's sites, in the structure's order.", "The formation energy is relative to antiferromagnetic bcc Cr, ω-Zr (lower in r²SCAN+rVV10 than its usual form) and trigonal Te.", "Our list of phases has no other structure of this formula, so none was compared.", "r²SCAN+rVV10 can give a metal moments that are too large, or that the real one lacks, and can choose the wrong order."], "caution": "Some of these results are doubtful; see the notes after them.", "structure": {"cell": {"a": 6.659, "b": 3.919, "c": 6.566, "beta": 90.61}, "sites": [["Cr", "1a", 0, 0, 0], ["Zr", "1e", 0.5, 0.5, 0], ["Te", "2m", 0.3197, 0, 0.7323], ["Te", "2n", 0.1509, 0.5, 0.2501]], "relaxed_in": "r²SCAN+rVV10", "before_relaxation": {"source": "a calculated one, made by putting other elements into a structure from the Materials Project or the Crystallography Open Database and relaxing it with the learned potential PET-OMat", "space_group": "P2/m", "cell": {"a": 6.562, "b": 3.883, "c": 7.109, "beta": 90.11}, "sites": [["Cr", "1a", 0, 0, 0], ["Zr", "1e", 0.5, 0.5, 0], ["Te", "2m", 0.3208, 0, 0.7469], ["Te", "2n", 0.1473, 0.5, 0.237]]}}, "values": {"formation_energy_eV_per_atom": -0.68, "energy_above_hull_meV_per_atom": 51, "cohesive_energy_eV_per_atom": 3.97, "band_gap_eV": 0.0, "states_at_fermi_level_per_eV_per_atom": 0.38, "unenhanced_sommerfeld_coefficient_mJ_per_K2_per_mol_of_atoms": 0.9, "density_g_per_cm3": 6.33, "volume_Å3_per_atom": 28.56, "magnetic_order": "ferromagnetic", "kind_of_order_is_decided_in_this_method": false, "net_moment_μB_per_formula_unit": 2.62, "formation_energy_with_spin_orbit_eV_per_atom": -0.682, "band_gap_with_spin_orbit_eV": 0.0, "states_at_fermi_level_with_spin_orbit_per_eV_per_atom": 0.36, "dimensions_of_bonding": 2, "is_polar": false, "nearest_neighbours_Å": {"Cr–Te": 2.74, "Zr–Te": 2.86}, "neighbours": {"Cr": "6 Te (4 at 2.74 and 2 at 2.78 Å) [CrTe₆ octahedron, angles 84 to 96°]", "Zr": "6 Te (2 at 2.86 and 4 at 2.89 Å) [ZrTe₆ octahedron, angles 86 to 94°]", "Te1": "1 Cr at 2.78 Å and 2 Zr at 2.89 Å", "Te2": "2 Cr at 2.74 Å and 1 Zr at 2.86 Å"}, "shortest_distances_of_other_pairs_Å": {"Cr–Zr": 3.86, "Cr–Cr": 3.92, "Zr–Zr": 3.92}, "lowest_mixture_of_other_formulas": [{"formula": "Cr2Te3", "space_group": "P-31c", "share_of_atoms": 0.417, "formation_energy_eV_per_atom": -0.454, "structure_is_from": "the Materials Project"}, {"formula": "ZrTe3", "space_group": "P2_1/m", "share_of_atoms": 0.333, "formation_energy_eV_per_atom": -0.831, "structure_is_from": "the Materials Project"}, {"formula": "ZrTe2", "space_group": "P-3m1", "share_of_atoms": 0.25, "formation_energy_eV_per_atom": -1.057, "structure_is_from": "the Materials Project"}], "energy_above_that_mixture_meV_per_atom": 51}, "notes_on_the_results": {"notes": ["Through its 6 Te, Cr shares edges with 2 Cr and 4 Zr. Through its 6 Te, Zr shares edges with 4 Cr and 2 Zr.", "The strongest bonds, judged by their lengths, form layers, and the shortest contact between those is Te–Te at 3.87 Å.", "The magnetic order is undecided, since the lowest states are too close to rank with confidence."]}, "run_times": {"relaxation_and_ground_state": ["r²SCAN+rVV10 single point, 15 runs (spin-polarised): from 5 s (6 atoms, 48 k-points) to 53 s (12 atoms, 120 k-points, light settings) on 4 vCPUs, summing to 7.1 min.", "r²SCAN+rVV10 single point, 5 runs (spin-polarised, light settings): from 8 s (12 atoms, 120 k-points) to 11 s (12 atoms, 126 k-points) on 16 vCPUs, summing to 45 s.", "r²SCAN+rVV10 single point (24 atoms, 80 k-points, spin-polarised, light settings): 4 s on one H100 GPU.", "r²SCAN+rVV10 relaxation, 2 runs (6 atoms, 216 k-points, spin-polarised): 28 s (2 steps) and 36 s (9 steps) on 4 vCPUs.", "r²SCAN+rVV10 relaxation, 5 runs (spin-polarised): from 36 s (12 atoms, 256 k-points, 4 steps) to 2.1 min (6 atoms, 504 k-points, 5 steps) on 16 vCPUs, summing to 6.5 min.", "r²SCAN+rVV10 single point with band energies (6 atoms, 512 k-points, bands at 361 k-points, spin-polarised): 43 s on 4 vCPUs (AMD EPYC 9R45).", "r²SCAN+rVV10 single point with density of states (6 atoms, 128 k-points, 1,024-point k-mesh for the density of states, spin-polarised): 14 s on 16 vCPUs (Intel Xeon).", "r²SCAN+rVV10+SOC single point with density of states (6 atoms, 128 k-points, 1,024-point k-mesh for the density of states): 3.0 min on 16 vCPUs (Intel Xeon).", "Together these used 3.4 vCPU-hours and 4 s of an H100."]}}